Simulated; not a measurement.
{"series": "Responses to fields and strains: AlN with 4 Zn on cation sites and 4 X on cation sites, in a cell of 48 formula units, stress-free", "what_changes": "the element X", "about": "These values are gathered from the members' own records, and the series may have further members that aren't given here. A pair of members is compared in the methods that have both. The methods disagree on it if two put it in opposite orders, each by more than any stated margin, and it's otherwise too close to tell if one is within that margin. Signs are counted likewise. A percentage is null where the mean size is within the margin. Agreement between methods doesn't show that they're right.", "quantities": [{"quantity": "the wurtzite phase's static permittivity along c", "methods_and_checks": ["DFT, for one domain at 0 K, from structures that the learned potential PET-MAD proposed. Each functional has its own relaxations. Against measurements, the static permittivity of stress-free cells in r²SCAN+rVV10 had errors of −35 to +15% (9 values) in AlN and its alloys."], "members": [{"member": "Ti", "r²SCAN+rVV10": 11.44, "r²SCAN": 11.48, "PBEsol": 12.3, "LDA": 12.01, "HSE06": 11.36}, {"member": "Zr", "r²SCAN+rVV10": 11.69, "r²SCAN": 11.76, "PBEsol": 12.59, "LDA": 12.23, "HSE06": 11.68}, {"member": "Hf", "r²SCAN+rVV10": 11.33, "r²SCAN": 11.41, "PBEsol": 12.2, "LDA": 11.85, "HSE06": 11.34}, {"member": "Si", "r²SCAN+rVV10": 9.54, "r²SCAN": 9.57, "PBEsol": 10.23, "LDA": 9.94, "HSE06": 9.52}, {"member": "Ge", "r²SCAN+rVV10": 9.6, "r²SCAN": 9.64, "PBEsol": 10.3, "LDA": 10.0, "HSE06": 9.55}, {"member": "Sn", "r²SCAN+rVV10": 10.26, "r²SCAN": 10.3, "PBEsol": 11.01, "LDA": 10.67, "HSE06": 10.14}], "agreement": {"margin": 0.05, "all methods": {"on_each_member's_sign": {"agree": 6, "disagree": 0}, "on_each_pair's_order": {"agree": 13, "disagree": 0, "too_close_to_tell": 2}}, "r²SCAN against r²SCAN+rVV10": {"on_each_member's_sign": {"agree": 6, "disagree": 0}, "on_each_pair's_order": {"agree": 15, "disagree": 0}, "mean_difference": 0.05, "mean_absolute_difference_as_percent_of_the_mean_size": 0.5, "mean_absolute_difference_in_changes_between_members_as_percent_of_their_mean_size": 2.0}, "PBEsol against r²SCAN+rVV10": {"on_each_member's_sign": {"agree": 6, "disagree": 0}, "on_each_pair's_order": {"agree": 15, "disagree": 0}, "mean_difference": 0.795, "mean_absolute_difference_as_percent_of_the_mean_size": 7.5, "mean_absolute_difference_in_changes_between_members_as_percent_of_their_mean_size": 9.6}, "LDA against r²SCAN+rVV10": {"on_each_member's_sign": {"agree": 6, "disagree": 0}, "on_each_pair's_order": {"agree": 15, "disagree": 0}, "mean_difference": 0.473, "mean_absolute_difference_as_percent_of_the_mean_size": 4.4, "mean_absolute_difference_in_changes_between_members_as_percent_of_their_mean_size": 8.0}, "HSE06 against r²SCAN+rVV10": {"on_each_member's_sign": {"agree": 6, "disagree": 0}, "on_each_pair's_order": {"agree": 13, "disagree": 0, "too_close_to_tell": 2}, "mean_difference": -0.045, "mean_absolute_difference_as_percent_of_the_mean_size": 0.5, "mean_absolute_difference_in_changes_between_members_as_percent_of_their_mean_size": 5.1}}}, {"quantity": "the wurtzite phase's e33, in C/m²", "methods_and_checks": ["DFT, for one domain at 0 K, from structures that the learned potential PET-MAD proposed. Each functional has its own relaxations. Against measurements, the constants e of stress-free cells in r²SCAN+rVV10 had errors of −13 to +24% (14 values) in AlN and its alloys."], "members": [{"member": "Ti", "r²SCAN+rVV10": 1.74, "r²SCAN": 1.67, "PBEsol": 1.83, "LDA": 1.92, "HSE06": 1.75}, {"member": "Zr", "r²SCAN+rVV10": 1.76, "r²SCAN": 1.69, "PBEsol": 1.86, "LDA": 1.94, "HSE06": 1.77}, {"member": "Hf", "r²SCAN+rVV10": 1.76, "r²SCAN": 1.69, "PBEsol": 1.85, "LDA": 1.93, "HSE06": 1.76}, {"member": "Si", "r²SCAN+rVV10": 1.4, "r²SCAN": 1.34, "PBEsol": 1.48, "LDA": 1.54, "HSE06": 1.41}, {"member": "Ge", "r²SCAN+rVV10": 1.37, "r²SCAN": 1.32, "PBEsol": 1.44, "LDA": 1.51, "HSE06": 1.39}, {"member": "Sn", "r²SCAN+rVV10": 1.57, "r²SCAN": 1.51, "PBEsol": 1.62, "LDA": 1.68, "HSE06": 1.56}], "agreement": {"margin": 0.015, "all methods": {"on_each_member's_sign": {"agree": 6, "disagree": 0}, "on_each_pair's_order": {"agree": 13, "disagree": 0, "too_close_to_tell": 2}}, "r²SCAN against r²SCAN+rVV10": {"on_each_member's_sign": {"agree": 6, "disagree": 0}, "on_each_pair's_order": {"agree": 14, "disagree": 0, "too_close_to_tell": 1}, "mean_difference": -0.0633, "mean_absolute_difference_as_percent_of_the_mean_size": 4.0, "mean_absolute_difference_in_changes_between_members_as_percent_of_their_mean_size": 4.4}, "PBEsol against r²SCAN+rVV10": {"on_each_member's_sign": {"agree": 6, "disagree": 0}, "on_each_pair's_order": {"agree": 14, "disagree": 0, "too_close_to_tell": 1}, "mean_difference": 0.08, "mean_absolute_difference_as_percent_of_the_mean_size": 5.0, "mean_absolute_difference_in_changes_between_members_as_percent_of_their_mean_size": 10.0}, "LDA against r²SCAN+rVV10": {"on_each_member's_sign": {"agree": 6, "disagree": 0}, "on_each_pair's_order": {"agree": 13, "disagree": 0, "too_close_to_tell": 2}, "mean_difference": 0.153, "mean_absolute_difference_as_percent_of_the_mean_size": 9.6, "mean_absolute_difference_in_changes_between_members_as_percent_of_their_mean_size": 15.6}, "HSE06 against r²SCAN+rVV10": {"on_each_member's_sign": {"agree": 6, "disagree": 0}, "on_each_pair's_order": {"agree": 13, "disagree": 0, "too_close_to_tell": 2}, "mean_difference": 0.00667, "mean_absolute_difference_as_percent_of_the_mean_size": 0.6, "mean_absolute_difference_in_changes_between_members_as_percent_of_their_mean_size": 5.6}}}, {"quantity": "the wurtzite phase's d33 with its plane clamped, in pm/V", "methods_and_checks": ["DFT, for one domain at 0 K, from structures that the learned potential PET-MAD proposed. Each functional has its own relaxations. Against measurements, the constants d of stress-free cells in r²SCAN+rVV10 had errors of −22 to +28% (9 values) in AlN and its alloys."], "members": [{"member": "Ti", "r²SCAN+rVV10": 5.24, "r²SCAN": 5.05, "PBEsol": 6.02, "LDA": 6.03, "HSE06": 5.34}, {"member": "Zr", "r²SCAN+rVV10": 5.46, "r²SCAN": 5.26, "PBEsol": 6.29, "LDA": 6.27, "HSE06": 5.58}, {"member": "Hf", "r²SCAN+rVV10": 5.43, "r²SCAN": 5.24, "PBEsol": 6.24, "LDA": 6.2, "HSE06": 5.53}, {"member": "Si", "r²SCAN+rVV10": 3.67, "r²SCAN": 3.54, "PBEsol": 4.2, "LDA": 4.16, "HSE06": 3.76}, {"member": "Ge", "r²SCAN+rVV10": 3.64, "r²SCAN": 3.51, "PBEsol": 4.13, "LDA": 4.1, "HSE06": 3.72}, {"member": "Sn", "r²SCAN+rVV10": 4.42, "r²SCAN": 4.28, "PBEsol": 4.92, "LDA": 4.87, "HSE06": 4.46}], "agreement": {"margin": 0.05, "all methods": {"on_each_member's_sign": {"agree": 6, "disagree": 0}, "on_each_pair's_order": {"agree": 13, "disagree": 0, "too_close_to_tell": 2}}, "r²SCAN against r²SCAN+rVV10": {"on_each_member's_sign": {"agree": 6, "disagree": 0}, "on_each_pair's_order": {"agree": 13, "disagree": 0, "too_close_to_tell": 2}, "mean_difference": -0.163, "mean_absolute_difference_as_percent_of_the_mean_size": 3.5, "mean_absolute_difference_in_changes_between_members_as_percent_of_their_mean_size": 3.8}, "PBEsol against r²SCAN+rVV10": {"on_each_member's_sign": {"agree": 6, "disagree": 0}, "on_each_pair's_order": {"agree": 13, "disagree": 0, "too_close_to_tell": 2}, "mean_difference": 0.657, "mean_absolute_difference_as_percent_of_the_mean_size": 14.1, "mean_absolute_difference_in_changes_between_members_as_percent_of_their_mean_size": 18.9}, "LDA against r²SCAN+rVV10": {"on_each_member's_sign": {"agree": 6, "disagree": 0}, "on_each_pair's_order": {"agree": 13, "disagree": 0, "too_close_to_tell": 2}, "mean_difference": 0.628, "mean_absolute_difference_as_percent_of_the_mean_size": 13.5, "mean_absolute_difference_in_changes_between_members_as_percent_of_their_mean_size": 20.2}, "HSE06 against r²SCAN+rVV10": {"on_each_member's_sign": {"agree": 6, "disagree": 0}, "on_each_pair's_order": {"agree": 13, "disagree": 0, "too_close_to_tell": 2}, "mean_difference": 0.0883, "mean_absolute_difference_as_percent_of_the_mean_size": 1.9, "mean_absolute_difference_in_changes_between_members_as_percent_of_their_mean_size": 3.1}}}, {"quantity": "the wurtzite phase's thickness coupling kt², in %", "methods_and_checks": ["DFT, for one domain at 0 K, from structures that the learned potential PET-MAD proposed. Each functional has its own relaxations. Against measurements, the coupling of stress-free cells in r²SCAN+rVV10 had errors of −4 to +94% (7 values) in AlN and its alloys."], "members": [{"member": "Ti", "r²SCAN+rVV10": 8.2, "r²SCAN": 7.7, "PBEsol": 9.2, "LDA": 9.8, "HSE06": 8.5}, {"member": "Zr", "r²SCAN+rVV10": 8.5, "r²SCAN": 7.9, "PBEsol": 9.5, "LDA": 10.1, "HSE06": 8.7}, {"member": "Hf", "r²SCAN+rVV10": 8.7, "r²SCAN": 8.1, "PBEsol": 9.7, "LDA": 10.3, "HSE06": 8.8}, {"member": "Si", "r²SCAN+rVV10": 5.7, "r²SCAN": 5.3, "PBEsol": 6.4, "LDA": 6.8, "HSE06": 5.9}, {"member": "Ge", "r²SCAN+rVV10": 5.5, "r²SCAN": 5.1, "PBEsol": 6.1, "LDA": 6.5, "HSE06": 5.8}, {"member": "Sn", "r²SCAN+rVV10": 7.1, "r²SCAN": 6.6, "PBEsol": 7.6, "LDA": 8.0, "HSE06": 7.2}], "agreement": {"margin": 0.15, "all methods": {"on_each_member's_sign": {"agree": 6, "disagree": 0}, "on_each_pair's_order": {"agree": 13, "disagree": 0, "too_close_to_tell": 2}}, "r²SCAN against r²SCAN+rVV10": {"on_each_member's_sign": {"agree": 6, "disagree": 0}, "on_each_pair's_order": {"agree": 15, "disagree": 0}, "mean_difference": -0.5, "mean_absolute_difference_as_percent_of_the_mean_size": 6.9, "mean_absolute_difference_in_changes_between_members_as_percent_of_their_mean_size": 6.3}, "PBEsol against r²SCAN+rVV10": {"on_each_member's_sign": {"agree": 6, "disagree": 0}, "on_each_pair's_order": {"agree": 15, "disagree": 0}, "mean_difference": 0.8, "mean_absolute_difference_as_percent_of_the_mean_size": 11.0, "mean_absolute_difference_in_changes_between_members_as_percent_of_their_mean_size": 15.7}, "LDA against r²SCAN+rVV10": {"on_each_member's_sign": {"agree": 6, "disagree": 0}, "on_each_pair's_order": {"agree": 15, "disagree": 0}, "mean_difference": 1.3, "mean_absolute_difference_as_percent_of_the_mean_size": 17.8, "mean_absolute_difference_in_changes_between_members_as_percent_of_their_mean_size": 22.7}, "HSE06 against r²SCAN+rVV10": {"on_each_member's_sign": {"agree": 6, "disagree": 0}, "on_each_pair's_order": {"agree": 13, "disagree": 0, "too_close_to_tell": 2}, "mean_difference": 0.2, "mean_absolute_difference_as_percent_of_the_mean_size": 2.7, "mean_absolute_difference_in_changes_between_members_as_percent_of_their_mean_size": 6.3}}}, {"quantity": "the wurtzite phase's C33, in GPa", "methods_and_checks": ["DFT, for one domain at 0 K, from structures that the learned potential PET-MAD proposed. Each functional has its own relaxations. Against measurements, the stiffness of stress-free cells in r²SCAN+rVV10 had errors of −16 to +14% (19 values) in AlN and its alloys."], "members": [{"member": "Ti", "r²SCAN+rVV10": 331.0, "r²SCAN": 331.0, "PBEsol": 304.0, "LDA": 318.0, "HSE06": 328.0}, {"member": "Zr", "r²SCAN+rVV10": 323.0, "r²SCAN": 322.0, "PBEsol": 296.0, "LDA": 310.0, "HSE06": 318.0}, {"member": "Hf", "r²SCAN+rVV10": 323.0, "r²SCAN": 323.0, "PBEsol": 297.0, "LDA": 311.0, "HSE06": 318.0}, {"member": "Si", "r²SCAN+rVV10": 381.0, "r²SCAN": 379.0, "PBEsol": 352.0, "LDA": 370.0, "HSE06": 376.0}, {"member": "Ge", "r²SCAN+rVV10": 377.0, "r²SCAN": 376.0, "PBEsol": 349.0, "LDA": 367.0, "HSE06": 373.0}, {"member": "Sn", "r²SCAN+rVV10": 354.0, "r²SCAN": 353.0, "PBEsol": 329.0, "LDA": 346.0, "HSE06": 351.0}], "agreement": {"margin": 1.5, "all methods": {"on_each_member's_sign": {"agree": 6, "disagree": 0}, "on_each_pair's_order": {"agree": 14, "disagree": 0, "too_close_to_tell": 1}}, "r²SCAN against r²SCAN+rVV10": {"on_each_member's_sign": {"agree": 6, "disagree": 0}, "on_each_pair's_order": {"agree": 14, "disagree": 0, "too_close_to_tell": 1}, "mean_difference": -0.833, "mean_absolute_difference_as_percent_of_the_mean_size": 0.2, "mean_absolute_difference_in_changes_between_members_as_percent_of_their_mean_size": 2.7}, "PBEsol against r²SCAN+rVV10": {"on_each_member's_sign": {"agree": 6, "disagree": 0}, "on_each_pair's_order": {"agree": 14, "disagree": 0, "too_close_to_tell": 1}, "mean_difference": -27.0, "mean_absolute_difference_as_percent_of_the_mean_size": 7.8, "mean_absolute_difference_in_changes_between_members_as_percent_of_their_mean_size": 5.5}, "LDA against r²SCAN+rVV10": {"on_each_member's_sign": {"agree": 6, "disagree": 0}, "on_each_pair's_order": {"agree": 14, "disagree": 0, "too_close_to_tell": 1}, "mean_difference": -11.2, "mean_absolute_difference_as_percent_of_the_mean_size": 3.2, "mean_absolute_difference_in_changes_between_members_as_percent_of_their_mean_size": 7.4}, "HSE06 against r²SCAN+rVV10": {"on_each_member's_sign": {"agree": 6, "disagree": 0}, "on_each_pair's_order": {"agree": 14, "disagree": 0, "too_close_to_tell": 1}, "mean_difference": -4.17, "mean_absolute_difference_as_percent_of_the_mean_size": 1.2, "mean_absolute_difference_in_changes_between_members_as_percent_of_their_mean_size": 3.6}}}]}